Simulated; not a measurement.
{"formula": "CaB4O7", "space_group": "Pmn2_1", "property": "Pockels effect", "method": {"name": "r²SCAN perturbation theory for χ⁽²⁾, the Raman tensors, the Born charges and the vibrations at Γ, in a clamped cell at 0 K and at low optical frequency", "program": "The DFT code, with our own scripts for combining those by Veithen, Gonze and Ghosez's formula", "known_error": "In our tests on ten bulk crystals with gaps over 1.5 eV in r²SCAN, a main entry was typically 16% from the measured one and 0.6 to 1.3 times it, but three or four times off against films of AlN and GaN, and other entries were rougher."}, "notes": ["r is in Voigt's notation, with x, y and z along a, b and c. Symmetry gives the entries that aren't listed, and all change sign in the inverted crystal.", "Each largest value is over all polarisations of the light and directions of the field. The field's sense, which isn't given, is the one that makes r positive, and its parts' signs follow that.", "A field E changes the refractive index n by −n³rE/2.", "A direction in square brackets is a lattice vector's.", "The remaining notes are on the crystal's structure and ground state.", "A real form can lie above another if it is made at high pressure or temperature. DFT can also misrank two forms, as r²SCAN puts rutile above anatase, and hcp Co above bcc.", "The gap in r²SCAN is typically 20 to 30% too narrow, by our tests."], "caution": "The crystal's structure or ground state is in some doubt; see the notes after the results.", "values": {"largest_r_pm_per_V": 1.25, "largest_n3r_pm_per_V": 6.56, "largest_n3r_over_the_permittivity_along_the_field_pm_per_V": 0.64, "of_the_largest_r": {"light_polarised": "along [101]", "field": "at θ = 26° from z and φ = 0° from x", "electrons_part_pm_per_V": 0.36, "ions_part_pm_per_V": 0.88, "clamped_permittivity_along_the_field": 10.4, "vibrations_that_give_most": [{"frequency_cm-1": 164, "part_pm_per_V": 0.93, "kinetic_energy": "75% on Ca and 20% on O"}]}, "r_pm_per_V": {"r13": -1.22, "r23": -0.93, "r51": -0.79, "r42": -0.55, "r33": -0.5}, "electrons_parts_pm_per_V": {"r13": -0.41, "r23": -0.3, "r51": -0.41, "r42": -0.3, "r33": 0.62}, "ions_parts_pm_per_V": {"r13": -0.81, "r23": -0.63, "r51": -0.39, "r42": -0.26, "r33": -1.12}, "refractive_indices_for_light_polarised": {"along a": 1.736, "along b": 1.739, "along c": 1.742}}, "structure": {"cell": {"a": 10.583, "b": 4.367, "c": 4.192}, "sites": [["Ca", "2a", 0, 0.1955, 0], ["B", "4b", 0.1206, 0.6731, 0.4933], ["B", "4b", 0.2493, 0.8218, 0.0164], ["O", "2a", 0, 0.7831, 0.6033], ["O", "4b", 0.1336, 0.7229, 0.1529], ["O", "4b", 0.1378, 0.3522, 0.5704], ["O", "4b", 0.2251, 0.8629, 0.6571]], "relaxed_in": "r²SCAN", "starting_structure": "a calculated one from the Materials Project"}, "ground_state": {"method": "r²SCAN", "program": "dft", "energy_above_hull_meV_per_atom": 6, "magnetic_order": "none"}, "notes_on_the_results": {"notes": ["The electrons' response keeps r²SCAN's own gap, which is about 7.1 eV on its k-mesh, though a mesh can miss the band edges. The cell is clamped, as above its acoustic resonances, so the part that a piezoelectric strain adds is left out.", "The product n³r is largest for about the same light and field as r.", "The ratio of n³r to the clamped permittivity along the field is largest for about the same light and field as n³r.", "The remaining notes are on the crystal's structure and ground state.", "The crystal lies 6 meV per atom above another structure of this formula, one from the Materials Project in space group P2_1/c."]}, "run_times": {"this_property": ["r²SCAN DFPT Raman tensors and χ⁽²⁾ with their ground state (24 atoms, 32 k-points, further k-points of its own for the field's response): 35 s on 16 vCPUs (AMD EPYC).", "r²SCAN DFPT Γ-point phonons, permittivity and Born charges with their ground state (24 atoms, 60 k-points, further k-points of its own for the field's response): 46 s on 16 vCPUs (AMD EPYC).", "Together these used 22 vCPU-minutes."]}}